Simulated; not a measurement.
{"formula": "BaLu2O4", "space_group": "Pnma", "property": "point defect", "of": {"defect": "O vacancy", "site": ["O", "4c", 0.07, 0.25, 0.5738]}, "method": {"name": "r²SCAN supercell at one k-point, searched from several starting structures in PBEsol, corrected for its size, and set against HSE06's band edges, with the energies of the states that are stable or nearly so from a larger supercell of 168 atoms", "program": "VASP 6.6.1, with our DFT code for the band edges and the permittivity, and pydefect 0.10.1 for the correction", "known_error": "Seven anion vacancies' levels were 0.6 eV from measured ones on average; formation energies were 0.5 eV off for Schottky and Frenkel pairs, nearly all in halides, and a like calculation of neutral oxygen vacancies was 0.8 eV off; those tests had no larger supercell."}, "notes": ["An element's sites are numbered in the order in which the structure lists them. HSE06 often makes so wide a gap too narrow, by a few tenths of an eV or, in the widest, by over 2 eV, so levels may lie further from one edge or both than is given, and one just inside the true gap may be missed. The edges' error also passes into the formation energies of charged states, and of those with a shallow or localised carrier.", "The remaining notes are on the crystal's structure and ground state.", "The gap in r²SCAN is typically 20 to 30% too narrow, by our tests."], "caution": "Some of these results are doubtful; see the notes after them.", "structure": {"cell": {"a": 10.299, "b": 3.379, "c": 11.93}, "sites": [["Ba", "4c", 0.2463, 0.25, 0.1499], ["Lu", "4c", 0.0724, 0.25, 0.3897], ["Lu", "4c", 0.0782, 0.25, 0.8921], ["O", "4c", 0.07, 0.25, 0.5738], ["O", "4c", 0.2908, 0.25, 0.8461], ["O", "4c", 0.3866, 0.25, 0.5179], ["O", "4c", 0.4804, 0.25, 0.2825]], "relaxed_in": "r²SCAN", "starting_structure": "a calculated one from the Materials Project"}, "values": {"host_band_gap_eV": 4.69, "stable_charges": [2, 1, 0], "further_charges_may_be_stable": true, "transition_levels": [{"charges": "+2/+1", "above_valence_band_eV": 2.95, "below_conduction_band_eV": 1.74}, {"charges": "+1/0", "above_valence_band_eV": 4.05, "below_conduction_band_eV": 0.64}], "formation_energy_with_fermi_level_at_valence_band_top_eV": {"+2": -5.68, "+1": -2.73, "0": 1.32}, "formation_energy_with_fermi_level_in_mid_gap_eV": -0.99, "growth_for_these_energies": {"favours_the_defect": "most", "chemical_potentials_from_elements_at_0_K_eV": {"O": -5.73}, "in_equilibrium_with": ["elemental Ba", "solid Lu₂O₃ from the Materials Project"]}, "opposite_growth": {"chemical_potentials_from_elements_at_0_K_eV": {"O": -1.1}, "in_equilibrium_with": ["O₂ gas at 1000 K and 1 bar"], "adds_to_formation_energy_eV": 4.63}, "unpaired_electrons": {"+2": 0, "+1": 1, "0": 0}, "capture_of_a_carrier": {"charge_before": 1, "captures": "hole", "zero_phonon_line_eV": 2.95, "relaxation_energy_eV": 0.86, "mean_phonon_energy_meV": 44, "huang_rhys_factor": 19.4, "classical_barrier_to_nonradiative_capture_eV": 1.28, "emission_peak_if_radiative_eV": 2.09, "emission_width_at_300_K_eV": 0.55}}, "ground_state": {"method": "r²SCAN", "program": "our DFT code", "energy_above_hull_meV_per_atom": 0, "magnetic_order": "none"}, "notes_on_the_results": {"notes": ["Charges from +2 to 0 were calculated, in a supercell of 84 atoms whose images lie 10.1 Å apart. There, at one mean-value k-point, away from Γ, VASP relaxed 17 defect structures with PBEsol, and then, with r²SCAN, the best at each charge that the defect held. A relaxation stops, often at its first step in the second functional, once it is predicted to gain under 4 meV more in the first or 8 meV in the second, and that gain is counted. One that runs out of steps may have up to 50 meV left. The size correction (after Kumagai and Oba) uses a static permittivity of 16.3 to 18.8 by axis. Each of three sites of O had its own search through the charges. The numbers here are for the site O1, on which the defect costs least in r²SCAN, to within 0.1 eV, in mid-gap. Of the four sites that O has, only three were calculated.", "Aligned by the mean electrostatic potential, HSE06's valence-band top lies 0.92 eV below r²SCAN's, and its conduction-band bottom 0.28 eV above r²SCAN's, whose gap is 3.50 eV with the supercell's settings. Unless it is said below, a deep level stays put while those edges move, so its depth changes by that edge's shift.", "With r²SCAN, VASP also relaxed the states that are stable or nearly so in a larger supercell, of 168 atoms whose images lie 14.5 Å apart, and corrected them likewise. That changed their energies by −0.10 eV at +2, −0.03 eV at +1 and +0.01 eV at 0. The results include those changes, while the structures, the relaxation that follows a capture and any other state's energy are the first cell's. Counting from the valence-band top, the first cell alone gave (+2/+1) at 2.88 eV; (+1/0) at 4.01 eV.", "At a charge of +2, its 3 nearest Lu (at first 2.20 to 2.28 Å away) move about 0.25 Å outwards. At a charge of +1, with one unpaired electron and 68% of the atoms' spin on three Lu and two Ba, its 3 nearest Lu (at first 2.20 to 2.28 Å away) move about 0.1 Å outwards. At a charge of 0, its 3 nearest Lu (at first 2.20 to 2.28 Å away) move by under 0.05 Å on average.", "At a charge of +1 the defect can capture a hole from the valence-band top, which frees 2.95 eV. The atoms then move, by 3.2 amu^½ Å in mass-weighted distance, and give 0.86 eV to phonons, so the emission peaks at 2.09 eV. Of that relaxation, 0.30 eV is the correction for the cell's size, mostly for the ions' polarisation beyond it. The motion and its forces are only those within the cell. By the forces that set off that motion, the phonons' mean energy is 44 meV, and so the Huang–Rhys factor is 19. That makes the band 0.46 eV wide at half its height in the cold, and 0.55 eV at 300 K. The two states' parabolas cross 1.3 eV up, which is the classical barrier to capture without light. Any error in HSE06's gap passes into these energies. Stiff modes rule the phonons' mean energy, so the Huang–Rhys factor is a lower bound. In our tests in GaN, this method's emission peaks were 0.15 to 0.9 eV too low.", "No run was made at a negative charge, since the search stops where PBEsol shows no level of the defect's own for more electrons, so such a state isn't ruled out.", "The levels on the other sites are only for information, and are from r²SCAN's energies in the first supercell, counted from HSE06's valence-band top. On O3 it costs 0.07 eV more in mid-gap, and has (+2/+1) at 2.79 eV; (+1/0) at 4.00 eV. On O2 it costs 0.94 eV more in mid-gap, and has (+2/+1) at 2.29 eV; (+1/0) at 3.61 eV. Another site is within 0.1 eV of the cheapest somewhere in the gap, and its donor and deepest levels may differ from the reported site's by over 0.25 eV, so the real crystal may have both sites' levels.", "O₂ is taken as no richer than at 1000 K and 1 bar, and all else is at 0 K. With the Fermi level less than 2.84 eV above the valence-band top its energy is below zero, so it would form until it had pushed the Fermi level back.", "The remaining notes are on the crystal's structure and ground state.", "Learned potentials relaxed some other structures of this formula and put them higher, and DFT didn't calculate them, so one may still be lower."]}, "run_times": {"this_property": ["Our DFT code, r²SCAN single point (28 atoms, 24 k-points): 40 s on 4 vCPUs (Intel Xeon Platinum 8259CL).", "Our DFT code, HSE06 single point with band energies (28 atoms, 12 k-points, bands at 3 k-points): 2.3 min on 16 vCPUs (AMD EPYC).", "Our DFT code, r²SCAN single point with band energies (28 atoms, 48 k-points, bands at 4 k-points): 24 s on 4 vCPUs (AMD EPYC 9R45).", "Our DFT code, r²SCAN DFPT Γ-point phonons, permittivity and Born charges with their ground state (28 atoms, 24 k-points, further k-points of its own for the field's response): 7 s on one H100 GPU.", "pydefect, finite-size charge corrections, 21 runs: 2 to 3 s each on 4 vCPUs, summing to 46 s.", "Its runs, timed or not, include those on the perfect crystal, and any on an element, but not those behind its hull of competing phases."]}}